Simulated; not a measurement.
{"film": "amorphous In–Ga–Zn oxide (In:Ga:Zn = 1:1:4)", "defect": "one H in an oxygen vacancy", "method": "Plane-wave PAW DFT in VASP 6.6.1, with the potentials In_d, Ga_d_GW, Zn, O and H, at 450 eV, in a periodic amorphous cell of about 72 metal atoms, made self-consistent at the one k-point (¼, ¼, ¼). Each run begins with a rough one in PBEsol, which in a charged cell gives a BRMIX warning, as it starts from neutral atoms. Every run is a single point at a structure that r²SCAN relaxed in our DFT code, in a cell that a learned potential had quenched. A defect's structure is a minimum from a search about one site. It needn't be the lowest there, nor its charge the stable one. The cell has one defect for about 100 O, and a uniform background cancels any charge. Its O are matched to the perfect film's by the least movement, which also names any vacant site, and a distance from the defect is from the nearest of that site and its H. r²SCAN and LAK are meta-GGAs, and HSE06 is a screened hybrid. A quadrupole coupling, as NMR sees it, is C_Q = eQV_zz/h, where V_zz is the largest principal value in size of the electric field gradient at the nucleus, with the atoms at rest and no spin. η is that tensor's asymmetry, from 0 to 1, and near 1 the sign of C_Q means little. Q is 2.85783 for ²H, −25.58 for ¹⁷O, 772 for ¹¹⁵In, 107 for ⁷¹Ga and 122 for ⁶⁷Zn, in mb (Pyykkö, Mol. Phys. 116, 1328, 2018), the last good to 8%. The cores are frozen, so their polarisation is left out. The atoms described are any H, any hydroxyl's O, the nearest metal to any H on metal and, where electrons are trapped, the nearby metal or pair of metals whose spheres gain most s electrons in r²SCAN. Beside an H, those must also match the metals that hold the electrons in our DFT code. If that leaves no O or no metal, the most changed one is added, which is that within 4 Å whose 1s level the defect moves most, up or down. In, Ga and Zn count as bonded to O within 2.65, 2.35 and 2.5 Å, and to H within 2.45, 2.2 and 2.25, and H to O within 1.3.", "film's_making": "The film is modelled by 6 cubic, periodic and stoichiometric cells of 156 atoms, with no surface and no hydrogen of their own. A learned potential cooled each from a melt, at 10 K/ps from 1,900 to 700 K, at no pressure. 2 more of this film's cells were dropped for beginning to crystallise. r²SCAN relaxed the cells to zero pressure, though a cube keeps a shear stress of about 1 GPa, and aged them: it put a vacancy (neutral, and +2) or a proton at each O, or a hydride beside each metal atom, relaxed, undid that and relaxed again, and kept any form that was over 0.04 eV lower with no O–O or metal–metal bond. A wider search can still find lower ones. A sputtered or ALD film isn't made so, and its structure may differ.", "known_errors": "Against PySCF's r²SCAN with all electrons in 11 small molecules, the gradients at In, Ga and Zn were on average 10 to 12% too small with the usual potentials, and 2 to 4% with semicore ones, which free the next s and p shells. With either they were about 4% too small at O, and 3% too large at H. In four cells of amorphous InGaZnO₄, semicore potentials raised In's by 10%, Ga's by 9% and Zn's by 4%. No value here is corrected for that. In five defects' cells with the usual potentials, a cutoff of 600 eV or four k-points moved an element's in r²SCAN by under 1% on average. No larger cell was tried, and no second code has repeated a film.", "lab_check": "Against seven measured couplings of Zn, Ga and O in crystalline oxides and hydroxides, r²SCAN's median miss was 20%, which misses our bar of 15%, LAK's 20% and HSE06's 18%. r²SCAN's were 20 to 26% too small at three Ga, 43% at the one Zn, and up to 17% too large at three O. With semicore potentials, which we tried afterwards, its median miss was 18%. We found none at In or H, or in a film.", "series": "Quadrupole couplings: single H atoms in oxygen vacancies in amorphous In–Ga–Zn oxide (In:Ga:Zn = 1:1:4)", "cell": {"name": "cell 5, site 97", "atoms_with_no_defect": "In12 Ga12 Zn48 O84", "side_Å": 12.55, "film's_density_g/cm³": 5.7}, "charge": "+1", "hydrogen_is": "H on metal", "metals_about_the_vacant_site_in_the_perfect_film": "GaZn2", "atoms_within_4_Å_of_the_defect_or_described_below,_by_their_numbers_in_this_cell,_xyz_in_Å": "the vacant site: 0.21 -0.15 0.29; H 155: 0.00 0.00 0.00; Ga 17: 0.95 1.22 -0.57; Zn 41: -1.47 -0.67 -0.81; O 130: 0.57 2.71 0.48; O 74: 0.31 1.70 -2.21; Zn 71: 2.36 -1.37 1.63; O 148: -0.59 -2.12 -1.80; O 152: 2.75 0.88 -0.65; O 84: 2.28 0.69 2.18; O 83: 2.33 -2.36 0.04; Zn 48: -1.33 2.54 1.20; O 144: -2.51 0.65 -1.85; O 139: -2.75 -1.68 0.28; O 113: -2.64 1.16 1.53; Zn 49: 1.43 -2.45 -1.70; Zn 56: 1.24 2.35 2.34; Zn 52: -1.52 0.56 3.40; O 118: -2.10 -1.33 2.89; Zn 58: -1.59 2.35 -2.38; O 136: -0.51 2.20 3.07; Ga 22: 3.74 0.83 0.92; O 121: -2.05 3.08 -0.53; Zn 38: -3.46 1.65 -0.37; Zn 54: -1.95 -3.03 1.85", "nuclei": [{"nucleus": "²H of atom 155", "is": "an H on metal", "neighbours_(and_how_many_O_each_metal_has)": "Ga at 1.65 Å (3 O), Zn at 1.81 Å (3 O); nearest O at 2.81 and 2.81 Å", "C_Q_MHz": {"r²SCAN": 0.065, "LAK": 0.067, "HSE06": 0.067}, "η": {"r²SCAN": 0.3, "LAK": 0.29, "HSE06": 0.31}}, {"nucleus": "¹⁷O of atom 84", "is": "the most changed O within 4 Å", "neighbours_(and_how_many_O_each_metal_has)": "Ga at 1.94 Å (4 O), Zn at 1.97 Å (4 O), Zn at 2.06 Å (4 O), Zn at 2.13 Å (4 O)", "from_the_defect_Å": 2.93, "in_the_perfect_film": "Ga at 1.89 Å (4 O), Zn at 1.95 Å (4 O), Zn at 2.12 Å (5 O), Zn at 2.17 Å (4 O)", "moved_from_there_Å": 0.11, "in_the_perfect_film_in_r²SCAN": {"C_Q_MHz": 2.54, "η": 0.74}, "C_Q_MHz": {"r²SCAN": 2.7, "LAK": 2.58, "HSE06": 2.75}, "η": {"r²SCAN": 0.44, "LAK": 0.46, "HSE06": 0.47}}, {"nucleus": "⁷¹Ga of atom 17", "is": "the nearest metal to an H on metal", "neighbours": "O at 1.83, 1.84 and 1.86 Å; H at 1.65 Å; nearest metal Zn at 3.08 Å", "from_the_defect_Å": 1.65, "in_the_perfect_film": "O at 1.83, 1.84, 1.84 and 1.87 Å; nearest metal Zn at 3.07 Å", "moved_from_there_Å": 0.14, "in_the_perfect_film_in_r²SCAN": {"C_Q_MHz": 7.9, "η": 0.57}, "C_Q_MHz": {"r²SCAN": -5.4, "LAK": -5.6, "HSE06": -5.9}, "η": {"r²SCAN": 0.3, "LAK": 0.28, "HSE06": 0.36}}], "other_atoms_within_4_Å": {"columns": "the atom (and its neighbours), its distance from the defect in Å, C_Q in MHz in the perfect film in r²SCAN, the same here in r²SCAN, LAK and HSE06, and η here in r²SCAN", "rows": ["Zn 41 (3 O and 1 H, was 4 O) 1.81 -10.2 18.6 18.7 18.8 0.50", "O 130 (InGaZn2) 2.81 2.98 3.07 2.98 3.21 0.70", "O 74 (Ga2Zn) 2.81 4.42 4.29 3.99 4.49 0.45", "Zn 71 (4 O) 2.81 32.1 -31.9 -32.2 -33.5 0.76", "O 148 (InZn3) 2.84 -1.95 -1.98 -1.85 -2.11 0.41", "O 152 (Ga2Zn) 2.91 4.64 4.82 4.52 5.00 0.80", "O 83 (In2Zn2) 3.08 -1.09 -2.53 -2.37 2.57 0.96", "Zn 48 (4 O) 3.11 46.5 43.4 44.4 43.8 0.10", "O 144 (Zn4) 3.18 1.71 1.83 1.73 1.88 0.84", "O 139 (InGaZn2) 3.24 1.53 1.78 1.72 1.86 0.59", "O 113 (InZn3) 3.26 3.72 3.73 3.39 3.95 0.79", "Zn 49 (4 O) 3.28 14.2 -16.1 -16.4 -16.9 0.81", "Zn 56 (4 O) 3.40 17.5 -17.1 -17.2 -17.9 0.90", "Zn 52 (5 O) 3.63 -20.9 -20.5 -20.9 -21.5 0.83", "O 118 (InGaZn2) 3.67 2.89 2.90 2.60 3.07 0.34", "Zn 58 (4 O) 3.70 -15.3 -17.2 -17.6 -17.9 0.56", "O 136 (Zn4) 3.71 -2.28 -2.20 -2.06 -2.25 0.16", "Ga 22 (4 O) 3.72 -12.7 19.9 19.9 20.6 0.50", "O 121 (Zn4) 3.74 2.82 3.10 3.00 3.13 0.53", "Zn 38 (5 O) 3.85 18.7 16.5 16.7 16.5 0.77", "Zn 54 (5 O) 3.92 -26.9 -28.2 -28.6 -29.3 0.32"]}, "run_times": ["r²SCAN ground state, with core levels and field gradients, in VASP, 2 runs (156 atoms): 592 to 602 s each on 16 vCPUs (AMD EPYC).", "LAK ground state, with core levels and field gradients, in VASP (156 atoms): 689 s on 16 vCPUs (Intel Xeon).", "HSE06 ground state, with core levels and field gradients, in VASP (156 atoms): 2,826 s on 16 vCPUs (AMD EPYC)."]}